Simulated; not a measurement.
{"formula": "YSb3O9", "space_group": "Cmcm", "property": "Mössbauer parameters", "of": {"nucleus": "121Sb"}, "method": {"name": "r²SCAN", "program": "dft", "known_error": "In our tests its isomer shifts missed 16 measured ones by 0.5 mm/s on average, and its quadrupole couplings missed 83 measured ones of various elements, three of them Sb's, by 10% in the median."}, "notes": ["The parameters are for atoms at rest. Velocities are for the γ ray of 37.13 keV. The coupling is eQVzz, for the ground level's tabulated quadrupole moment Q of −543 mb (Stone, IAEA, INDC(NDS)-0833, 2021). A site's number counts its element's sites in the structure's order.", "The isomer shift is against InSb, from the density at the nucleus by a straight line that is fitted to the measured shifts of 16 sites. In our tests that line put InSb itself at +0.47 mm/s, and not at zero. How well it ranks similar crystals hasn't been tested.", "Spin–orbit coupling is left out, which can move the gradients at and beside Sb. In our tests it moved some heavy elements' by next to nothing, and Bi's in Bi₂Se₃ by over half.", "Where the asymmetry is near 1, the signs and Vzz's axis say little.", "The remaining notes are on the crystal's structure and ground state.", "The gap in r²SCAN is typically 20 to 30% too narrow, by our tests."], "structure": {"cell": {"a": 6.545, "b": 8.787, "c": 11.465}, "sites": [["Y", "4c", 0, 0.253, 0.25], ["Sb", "4a", 0, 0, 0], ["Sb", "8f", 0, 0.3769, 0.593], ["O", "4c", 0, 0.5472, 0.25], ["O", "8f", 0, 0.1613, 0.6201], ["O", "8f", 0, 0.3932, 0.076], ["O", "16h", 0.194, 0.1161, 0.1031]], "relaxed_in": "r²SCAN", "starting_structure": "a guess, made by putting other elements into another crystal's structure, and relaxing or resizing it with learned potentials"}, "values": {"sites": {"Sb1": {"isomer_shift_mm_per_s": 8.15, "quadrupole_coupling_mm_per_s": -2.53, "Vzz_1e21_V_per_m2": 5.78, "asymmetry": 0.87, "Vzz_axis": "along a"}, "Sb2": {"isomer_shift_mm_per_s": 8.48, "quadrupole_coupling_mm_per_s": -2.84, "Vzz_1e21_V_per_m2": 6.47, "asymmetry": 0.48, "Vzz_axis": "along a (towards a neighbouring O)"}}, "mean_isomer_shift_mm_per_s": 8.37}, "ground_state": {"method": "r²SCAN", "program": "dft", "energy_above_hull_meV_per_atom": 26, "magnetic_order": "none"}, "notes_on_the_results": {"notes": ["By Löwdin's projections, Sb1's valence shell holds 1.00 s and 1.74 p electrons, of which the p orbital along the axis of Vzz holds 0.58 electrons, and the two across it 0.58 each on average; Sb2's valence shell holds 0.96 s and 1.76 p electrons, of which the p orbital along the axis of Vzz holds 0.60 electrons, and the two across it 0.58 each on average. These counts move charge from anions to cations, so they compare only between sites with like neighbours, and to about 0.03 electron. In our tests an imbalance of under 0.2 electron followed the gradient poorly. In a few test crystals an s electron was worth about −19 mm/s of shift, and a p electron +1.", "The remaining notes are on the crystal's structure and ground state.", "The crystal lies 26 meV per atom above another structure of this formula, one built by analogy with a form of YTa₃O₉, in space group P2_1/m."]}, "run_times": {"this_property": ["r²SCAN single point with electric field gradients (26 atoms, 144 k-points): 9 s on 16 vCPUs (AMD EPYC).", "r²SCAN single point (26 atoms, 144 k-points): 15 s on 16 vCPUs (AMD EPYC).", "Together these used 6.4 vCPU-minutes."]}}